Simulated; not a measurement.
{"formula": "BaSn3S4", "space_group": "Cmcm", "property": "electronic permittivity and Born charges", "method": {"name": "HSE06 perturbation theory, with the ions held, on the structure from r²SCAN+rVV10", "program": "dft", "known_error": "In our tests of HSE06 on 19 crystals without moments, the electronic permittivity was typically 2% from the measured one, and at worst 35% too low."}, "notes": ["The values leave out spin–orbit coupling."], "caution": "Some of these results are doubtful; see the notes after them.", "structure": {"cell": {"a": 9.304, "b": 8.167, "c": 11.804}, "sites": [["Ba", "4c", 0, 0.1873, 0.25], ["Sn", "4c", 0, 0.7292, 0.25], ["Sn", "8e", 0.2989, 0, 0], ["S", "8f", 0, 0.2778, 0.5061], ["S", "8g", 0.1969, 0.5101, 0.25]], "relaxed_in": "r²SCAN+rVV10", "starting_structure": "a calculated one from the Open Quantum Materials Database"}, "values": {"electronic_permittivity": null, "refractive_index": null, "principal_refractive_indices": null, "birefringence": null, "reflectance_below_the_gap": null, "electronic_polarisability_Å3_per_formula_unit": null, "electronic_permittivity_tensor": null, "born_charges_e": null}, "ground_state": {"method": "r²SCAN+rVV10", "program": "dft", "energy_above_hull_meV_per_atom": 60, "magnetic_order": "none"}, "notes_on_the_results": {"notes": ["The numbers that follow are only as calculated, and are too unsure to count as results. The response to a field didn't converge with the k-points of our usual mesh, and no finer one was run.", "Electronic permittivity ε∞, with the ions held: 6.90 along a, 6.38 along b and 9.94 along c, with a mean of 7.74. Well below the gap and above the vibrations, the mean gives a refractive index of 2.782, and the birefringence is 0.628.", "Born charges in e, as means over directions: Ba +2.92, Sn1 +2.63 (principal values +1.78, +2.46 and +3.66), Sn2 +3.26 (principal values +1.86, +2.71 and +5.21), S1 −2.74 (principal values −2.98, −2.97 and −2.26), S2 −3.29 (principal values −5.42, −2.77 and −1.69).", "Where the gap without exact exchange is narrow or closed, as it is here, HSE06's electronic permittivity can be far off.", "The structure's stability wasn't tested in HSE06. In r²SCAN+rVV10 a vibration at Γ is imaginary, at 107i cm⁻¹.", "The remaining notes are on the crystal's structure and ground state.", "Another structure of this formula, one from the Materials Project in space group Pm, lies 17 meV per atom below the crystal.", "In r²SCAN+rVV10, a gap as narrow as this crystal's is often half the real one, or less."]}, "run_times": {"this_property": ["HSE06 single point (16 atoms, 18 k-points): 17 s on 16 vCPUs (AMD EPYC).", "HSE06 DFPT permittivity and Born charges with their ground state (16 atoms, 18 k-points): 22 min on 32 vCPUs (AMD EPYC).", "Together these used 12 vCPU-hours."]}}